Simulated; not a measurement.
{"formula": "LiOH·H2O", "space_group": "C2/m", "property": "Seebeck coefficient against doping and temperature", "of": {"carriers": "holes"}, "method": {"name": "Boltzmann equation at a constant relaxation time, on HSE06's bands with spin–orbit coupling, as our own script fitted them to its levels and r²SCAN's", "program": "The DFT code and BoltzTraP2 26.3.1", "known_error": "In our only tests with gaps over 1 eV in r²SCAN, on three oxides and TiCoSb, whose gaps reach 2.2 eV, it fell short of all 14 measured coefficients, typically by a third."}, "notes": ["BoltzTraP2 interpolated the bands from 399 k-points that symmetry leaves distinct, and misses further points near the edges by about 1 meV.", "Each mass is that of one parabolic band with as many holes and the same conductivity or Seebeck coefficient.", "The values without an axis are for grains of all orientations side by side. In so low a symmetry the axes are the conductivity's principal ones, which are found anew at each doping and temperature.", "While one sign of carrier conducts, the coefficient depends on how the relaxation time changes with energy, and not on its length. The second set of values has scattering in proportion to the density of states, which in doped crystals missed measurements by more, nearly always falling short, and sometimes had the wrong sign.", "Doping only moves the Fermi level in the static crystal's bands, which is crude at 10²¹ per cm³. Phonon drag and polarons are left out, and whether the crystal can be so doped or so heated isn't calculated.", "The remaining notes are on the crystal's structure and ground state.", "The gap in r²SCAN+rVV10 is typically 20 to 30% too narrow, by our tests."], "caution": "Some of these results are doubtful; see the notes after them.", "structure": {"cell": {"a": 7.25, "b": 8.207, "c": 3.127, "beta": 109.19}, "sites": [["Li", "4g", 0, 0.1524, 0], ["O", "4h", 0, 0.2935, 0.5], ["O", "4i", 0.2158, 0, 0.0976], ["H", "4i", 0.2395, 0, 0.8108], ["H", "8j", 0.1127, 0.3687, 0.6457]], "relaxed_in": "r²SCAN+rVV10", "starting_structure": "a calculated one from the Materials Project"}, "values": {"net_doping_per_cm3": [1e+18, 1e+19, 1e+20, 1e+21], "seebeck_coefficient_microvolt_per_K": {"300 K": [756, 558, 364, 193], "600 K": [847, 649, 451, 255], "900 K": [881, 683, 485, 287]}, "seebeck_coefficient_with_scattering_by_density_of_states_microvolt_per_K": {"300 K": [645, 447, 255, 108], "600 K": [777, 579, 382, 199], "900 K": [839, 641, 443, 250]}, "seebeck_coefficient_by_axis_microvolt_per_K": {"best conducting": {"300 K": [768, 570, 376, 199], "600 K": [848, 649, 451, 254], "900 K": [880, 682, 483, 285]}, "second": {"300 K": [748, 550, 356, 191], "600 K": [850, 651, 453, 259], "900 K": [884, 685, 487, 289]}, "third": {"300 K": [717, 519, 324, 153], "600 K": [816, 618, 420, 228], "900 K": [874, 676, 478, 284]}}, "conductivity_over_relaxation_time_1e18_per_ohm_m_s": {"300 K": [0.0066, 0.066, 0.66, 6.4], "600 K": [0.0056, 0.056, 0.56, 5.4], "900 K": [0.0047, 0.047, 0.47, 4.6]}, "conductivity_over_relaxation_time_by_axis_1e18_per_ohm_m_s": {"best conducting": {"300 K": [0.01, 0.1, 1.0, 10], "600 K": [0.0089, 0.089, 0.89, 8.7], "900 K": [0.0074, 0.074, 0.74, 7.2]}, "second": {"300 K": [0.0085, 0.085, 0.84, 7.8], "600 K": [0.0071, 0.071, 0.71, 6.9], "900 K": [0.006, 0.06, 0.6, 5.9]}, "third": {"300 K": [0.0013, 0.013, 0.13, 1.1], "600 K": [0.00081, 0.0081, 0.08, 0.74], "900 K": [0.00062, 0.0062, 0.062, 0.59]}}, "fermi_level_below_the_valence_band_top_eV": {"300 K": [-0.15, -0.09, -0.03, 0.04], "600 K": [-0.38, -0.26, -0.14, -0.01], "900 K": [-0.62, -0.44, -0.26, -0.08]}, "conductivity_mass_in_electron_masses": {"300 K": [4.3, 4.3, 4.3, 4.4], "600 K": [5.0, 5.0, 5.0, 5.2], "900 K": [6.0, 6.0, 6.0, 6.2]}, "seebeck_mass_in_electron_masses": {"300 K": [7.6, 7.7, 7.9, 9.0], "600 K": [7.7, 7.7, 7.7, 7.6], "900 K": [6.7, 6.7, 6.7, 6.6]}, "highest_power_factor_over_relaxation_time_1e10_W_per_m_K2_s": {"300 K": 24, "600 K": 35, "900 K": 38}, "doping_at_that_power_factor_per_cm3": {"300 K": 1e+21, "600 K": 1e+21, "900 K": 1e+21}, "seebeck_coefficient_at_that_power_factor_microvolt_per_K": {"300 K": 193, "600 K": 255, "900 K": 287}, "gap_of_these_bands_eV": 6.8}, "ground_state": {"method": "r²SCAN+rVV10", "program": "dft", "energy_above_hull_meV_per_atom": 0, "magnetic_order": "none"}, "notes_on_the_results": {"notes": ["The bands are r²SCAN's, corrected by a fit to HSE06's own levels at 76 k-points. Near the edges the fit misses a point that is left out of it by about 1 meV, on average.", "The bands have a gap of 6.80 eV, against a gap of 5.56 eV in r²SCAN with spin–orbit coupling.", "Within 0.3 eV of their top, the valence bands have maxima at the zone-boundary point k = (1, 0, −0.5) (one valley), at the zone-boundary point k = (1, 0, −0.5) (one valley, 0.20 eV lower) and at a point near k = (0.06, 0, −0.19) (2 valleys, 0.29 eV lower). Here k is in the reciprocal axes of the conventional cell. Valleys with a barrier of under 15 meV between them count as one.", "The highest power factor is sought among the dopings of 10¹⁷ to 10²¹ per cm³ that give the coefficient the carriers' own sign, and leave the Fermi level within 0.5 eV of the gap. At 300, 600 and 900 K it is still rising at one of those limits.", "The remaining notes are on the crystal's structure and ground state.", "Learned potentials relaxed some other structures of this formula and put them higher, and DFT didn't calculate them, so one may still be lower."]}, "run_times": {"this_property": ["r²SCAN single point, 2 runs (12 atoms): 7 s (112 k-points) and 11 s (432 k-points) on 4 vCPUs (AMD EPYC).", "r²SCAN single point with band energies (12 atoms, 112 k-points, bands at 209 k-points): 6 s on 16 vCPUs (AMD EPYC).", "r²SCAN single point with band energies (12 atoms, 112 k-points, bands at 20 k-points): 7 s on 4 vCPUs (AMD EPYC).", "r²SCAN+SOC single point with band energies, 4 runs (12 atoms, 112 k-points): from 3 s (bands at 46 k-points) to 8 s (bands at 265 k-points) on 16 vCPUs (AMD EPYC), summing to 23 s.", "Gaussian-process model of a hybrid's correction to the bands, 3 runs: 1 to 2 s each on 4 vCPUs (Intel Xeon), summing to 5 s.", "HSE06+SOC single point with band energies, 2 runs (12 atoms, 81 k-points, light settings): 22 s (bands at 28 k-points) and 25 s (bands at 20 k-points) on 16 vCPUs (AMD EPYC).", "BoltzTraP2, band interpolation and Boltzmann transport (12 atoms, 7 bands, 399 irreducible k-points): 8 s on 4 vCPUs (Intel Xeon).", "BoltzTraP2, band interpolation and search for valleys (12 atoms, 7 bands, 399 irreducible k-points): 5 s on 4 vCPUs (Intel Xeon).", "Together these used 23 vCPU-minutes."]}}